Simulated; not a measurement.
{"material": "HfO2 with Sc on 6.25% of the cation sites and Ta on 6.25% of the cation sites, stress-free", "wanted": "its permittivity, stiffness and piezoelectric constants", "series": ["Fluorite oxides with 2 Sc on cation sites and 2 Ta on cation sites, in a cell of 32 formula units, stress-free: the host changes", "HfO2 with 2 X on cation sites and 2 Ta on cation sites, in a cell of 32 formula units, stress-free: the element X changes", "HfO2 with 2 Sc on cation sites and 2 X on cation sites, in a cell of 32 formula units, stress-free: the element X changes", "HfO2 with n Sc on cation sites and n Ta on cation sites, in a cell of 32 formula units, stress-free: the number n changes"], "method": "Plane-wave PAW DFT in our DFT code, at 0 K, in a neutral periodic cell of 32 formula units, Hf28Sc2Ta2O64, with a smooth cutoff centred at 570 eV (510 in HSE06). Structures were searched with the learned potential PET-MAD, and relaxed on the forces of r²SCAN+rVV10. The cations are in one fixed quasi-random arrangement. The search for the tetragonal phase leans against forms in which Hf and Zr lose their eighth bond, so such a form can lie lower. The cell's edges are relaxed and its angles held, but for the monoclinic one. Values in r²SCAN, PBEsol, LDA and HSE06 are each relaxed again in that functional, on its own lattice. Gaps are between the last filled and the first empty level on four k-points that include Γ, after a search for lower electronic states. Optical permittivities and Born charges are by perturbation theory, on k-points that our DFT code refines. The ions' harmonic response, the stiffness and the Berry phases are by finite differences on the k-point (¼, ¼, ¼), and in HSE06 on those four points.", "definitions": "Permittivities are relative and at fixed strain, stiffnesses are at fixed field, and piezoelectric constants are the proper ones. All are those of one domain, with no part from moving walls, hopping defects or a change of phase. Axes 1, 2 and 3 are x, y and z, which lie along or near each cell's a, b and c. In the polar phase a is the long axis, and c points along the polarisation as counted from the fluorite structure. The tetragonal phase has a cell like the fluorite's, and its fourfold axis is that of its largest shift, which is usually a. d33f is along c, with the plane across it clamped. A mean is a third of the trace. The effective polar frequency is that at which one vibration with all the Born charges' strength would give the ions' part of the permittivity. The shifts are means along axis 3, for a field or a strain along it, and linearity is tested only there. Coordinations are Hoppe's effective ones.", "known_errors": ["Mean errors of r²SCAN+rVV10 against measurements at room temperature, with marks that were set beforehand: monoclinic and polar fluorites' static permittivity, 17% on 4 values (mark 25%); bulk yttria-stabilised zirconia's static permittivity, 21% on 4 values (mark 20%) and 44% on 1 change with doping, which misses; doped tetragonal and cubic films' static permittivity, 41% on 6 values (mark 25%), which misses; yttria-stabilised zirconia's optical permittivity, 9% on 1 value (mark 10%).", "For HfO2 and its alloys alone, the sizes were off by these amounts: static permittivity −31 to +145% (8 values).", "For ZrO2 and its alloys alone, the sizes were off by these amounts: static permittivity −11 to +27% (6 values); optical permittivity +9% (1 value).", "Laboratories differ by up to about half on these permittivities. Stiffnesses, piezoelectric constants, strained films and uncompensated vacancies weren't checked against measurements.", "Against denser k-meshes, in one or two doped cells, the semilocal permittivities, stiffnesses and e33 moved by 0.2% at most, and the shears' e by under 2%, but the one k-point splits tetragonal HfO2's two equal principal values by up to 6%.", "In 16 polar cells VASP, along our DFT code's patterns of shifts, differed on average by 2.9% in the ions' part of ε33, 3.7% in e33 and 0.6% in C33.", "In 3 doped hafnias, the standard deviation between two or three quasi-random arrangements was 0 to 2% in the monoclinic phase's mean static permittivity, 1 to 5% in the polar one's, 18 to 39% in the tetragonal one's and 7 to 43% in e33.", "In 5 doped zirconias, the standard deviation between two or three quasi-random arrangements was 0 to 1% in the monoclinic phase's mean static permittivity, 1 to 10% in the polar one's, 2 to 7% in the tetragonal one's and 3 to 32% in e33."], "doubts": ["Some of these results are doubtful; see the notes after them."], "phases": {"polar orthorhombic (Pca2₁)": {"mean_static_permittivity": {"r²SCAN+rVV10": 21.5, "r²SCAN": 22.2, "PBEsol": 22.9, "LDA": 21.6, "HSE06": 21.4}, "static_permittivity_11_22_33": {"r²SCAN+rVV10": [19.2, 23.4, 21.9], "r²SCAN": [19.7, 24.4, 22.7], "PBEsol": [20.5, 25.4, 22.8], "LDA": [19.5, 24.0, 21.4], "HSE06": [18.8, 23.3, 22.0]}, "mean_optical_permittivity": {"r²SCAN+rVV10": 4.8, "r²SCAN": 4.77, "PBEsol": 5.21, "LDA": 5.23, "HSE06": 4.46}, "e33_C_per_m2": {"r²SCAN+rVV10": -1.38, "r²SCAN": -1.27, "PBEsol": -1.32, "LDA": -1.45, "HSE06": -1.31}, "e31_C_per_m2": {"r²SCAN+rVV10": -1.69, "r²SCAN": -1.99, "PBEsol": -1.66, "LDA": -1.35, "HSE06": -2.05}, "e32_C_per_m2": {"r²SCAN+rVV10": -1.47, "r²SCAN": -1.49, "PBEsol": -1.43, "LDA": -1.37, "HSE06": -1.45}, "e15_C_per_m2": {"r²SCAN+rVV10": -0.26, "r²SCAN": -0.33, "PBEsol": -0.26, "LDA": -0.18, "HSE06": -0.35}, "e24_C_per_m2": {"r²SCAN+rVV10": 0.64, "r²SCAN": 0.64, "PBEsol": 0.69, "LDA": 0.71, "HSE06": 0.54}, "d33_pm_per_V": {"r²SCAN+rVV10": -2.0, "r²SCAN": -1.5, "PBEsol": -1.9, "LDA": -2.4, "HSE06": -1.6}, "d31_pm_per_V": {"r²SCAN+rVV10": -2.9, "r²SCAN": -4.3, "PBEsol": -3.0, "LDA": -1.7, "HSE06": -4.6}, "d32_pm_per_V": {"r²SCAN+rVV10": -1.8, "r²SCAN": -1.7, "PBEsol": -1.8, "LDA": -1.8, "HSE06": -1.4}, "d15_pm_per_V": {"r²SCAN+rVV10": -2.7, "r²SCAN": -3.6, "PBEsol": -2.8, "LDA": -1.8, "HSE06": -3.9}, "d24_pm_per_V": {"r²SCAN+rVV10": 6.6, "r²SCAN": 6.7, "PBEsol": 7.7, "LDA": 7.5, "HSE06": 5.5}, "d33f_pm_per_V": {"r²SCAN+rVV10": -3.42, "r²SCAN": -3.14, "PBEsol": -3.43, "LDA": -3.62, "HSE06": -3.18}, "C11_C22_C33_GPa": {"r²SCAN+rVV10": [402, 414, 404], "r²SCAN": [375, 412, 405], "PBEsol": [384, 395, 386], "LDA": [425, 415, 400], "HSE06": [367, 418, 411]}, "C23_C13_C12_GPa": {"r²SCAN+rVV10": [133, 116, 154], "r²SCAN": [131, 106, 142], "PBEsol": [129, 114, 149], "LDA": [139, 132, 169], "HSE06": [131, 101, 139]}, "C44_C55_C66_GPa": {"r²SCAN+rVV10": [97, 98, 140], "r²SCAN": [95, 91, 134], "PBEsol": [90, 90, 131], "LDA": [95, 100, 142], "HSE06": [98, 89, 133]}, "Hill_bulk_and_shear_moduli_GPa": {"r²SCAN+rVV10": [225, 120], "r²SCAN": [216, 116], "PBEsol": [216, 112], "LDA": [235, 119], "HSE06": [214, 117]}, "gap_eV": {"r²SCAN+rVV10": 4.25, "r²SCAN": 4.26, "PBEsol": 3.75, "LDA": 3.73, "HSE06": 5.45}, "lattice_constants_A": {"r²SCAN+rVV10": [5.223, 5.006, 5.035], "r²SCAN": [5.239, 5.018, 5.051], "PBEsol": [5.22, 5.005, 5.033], "LDA": [5.173, 4.965, 4.988], "HSE06": [5.237, 5.021, 5.052]}, "what_explains_them_in_r²SCAN+rVV10": {"volume_per_cation_site_A3": 32.91, "density_g_per_cm3": 10.209, "by_element": {"Sc": {"coordination": 6.6, "bond_A": 2.153, "bader_charge_e": 2.13, "mean_born_charge_e": 4.02, "shift_against_O_pm_per_MV_per_cm": 0.76, "shift_against_O_pm_per_percent_of_strain": -1.15}, "Hf": {"coordination": 6.8, "bond_A": 2.129, "bader_charge_e": 2.73, "mean_born_charge_e": 5.22, "shift_against_O_pm_per_MV_per_cm": 0.68, "shift_against_O_pm_per_percent_of_strain": -1.02}, "Ta": {"coordination": 6.7, "bond_A": 2.045, "bader_charge_e": 3.04, "mean_born_charge_e": 6.18, "shift_against_O_pm_per_MV_per_cm": 0.6, "shift_against_O_pm_per_percent_of_strain": -0.79}, "O": {"coordination": 3.4, "bond_A": 2.123, "bader_charge_e": -1.36, "mean_born_charge_e": -2.6}}, "largest_shear_stress_that_the_held_shape_leaves_GPa": 0.2, "anions'_mean_polar_shift_A": 0.286, "effective_polar_frequency_per_cm": 312, "ions'_part_of_the_permittivity_33": {"linear": 17.1, "between fields of ±1 MV/cm": 17.1}, "with_the_ions_clamped": {"e33_C_per_m2": 0.63, "C33_GPa": 455}, "ions'_part_of_e33_C_per_m2": {"linear": -2.01, "between strains of ±0.5%": -2.01}}}, "tetragonal (P4₂/nmc)": {"mean_static_permittivity": {"r²SCAN+rVV10": 74.6, "r²SCAN": 50.2, "PBEsol": 61.4, "LDA": 61.9, "HSE06": 46.0}, "static_permittivity's_principal_values": {"r²SCAN+rVV10": [17.8, 87.0, 119.0], "r²SCAN": [18.3, 62.2, 70.1], "PBEsol": [19.4, 70.1, 94.8], "LDA": [19.0, 72.6, 94.0], "HSE06": [18.4, 56.6, 63.0]}, "mean_optical_permittivity": {"r²SCAN+rVV10": 4.8, "r²SCAN": 4.76, "PBEsol": 5.21, "LDA": 5.27, "HSE06": 4.47}, "gap_eV": {"r²SCAN+rVV10": 4.41, "r²SCAN": 4.38, "PBEsol": 3.92, "LDA": 3.87, "HSE06": 5.55}, "lattice_constants_A": {"r²SCAN+rVV10": [5.176, 5.045, 5.042], "r²SCAN": [5.2, 5.064, 5.062], "PBEsol": [5.167, 5.045, 5.042], "LDA": [5.103, 5.003, 4.999], "HSE06": [5.192, 5.065, 5.06]}, "share_of_Hf_and_Zr_with_eight_bonds_of_those_that_vacancies_allow": {"r²SCAN+rVV10": 0.96, "r²SCAN": 0.57, "PBEsol": 0.79, "LDA": 1.0, "HSE06": 0.61}, "no_value": {"r²SCAN+rVV10": "It's unstable against some strain, so nothing that rests on its stiffness is given."}, "what_explains_them_in_r²SCAN+rVV10": {"volume_per_cation_site_A3": 32.92, "density_g_per_cm3": 10.205, "by_element": {"Sc": {"coordination": 6.0, "bond_A": 2.14, "bader_charge_e": 2.13, "mean_born_charge_e": 4.02, "shift_against_O_pm_per_MV_per_cm": 6.89}, "Hf": {"coordination": 6.5, "bond_A": 2.132, "bader_charge_e": 2.74, "mean_born_charge_e": 5.27, "shift_against_O_pm_per_MV_per_cm": 5.15}, "Ta": {"coordination": 5.8, "bond_A": 2.007, "bader_charge_e": 3.03, "mean_born_charge_e": 6.21, "shift_against_O_pm_per_MV_per_cm": 4.54}, "O": {"coordination": 3.2, "bond_A": 2.123, "bader_charge_e": -1.36, "mean_born_charge_e": -2.63}}, "largest_shear_stress_that_the_held_shape_leaves_GPa": 0.3, "anions'_mean_tetragonal_shift_along_a_b_c_A": [0.28, 0.04, 0.01], "effective_polar_frequency_per_cm": 152, "ions'_part_of_the_permittivity_33": {"linear": 111.7, "between fields of ±1 MV/cm": 124.5}}}, "monoclinic (P2₁/c)": {"mean_static_permittivity": {"r²SCAN+rVV10": 17.8, "r²SCAN": 18.2, "PBEsol": 18.8, "LDA": 17.9, "HSE06": 17.5}, "static_permittivity's_principal_values": {"r²SCAN+rVV10": [14.5, 18.6, 20.3], "r²SCAN": [14.9, 19.0, 20.7], "PBEsol": [15.3, 19.5, 21.6], "LDA": [14.5, 18.7, 20.6], "HSE06": [14.6, 18.1, 19.8]}, "mean_optical_permittivity": {"r²SCAN+rVV10": 4.65, "r²SCAN": 4.61, "PBEsol": 5.03, "LDA": 5.06, "HSE06": 4.31}, "Hill_bulk_and_shear_moduli_GPa": {"r²SCAN+rVV10": [190, 103]}, "gap_eV": {"r²SCAN+rVV10": 4.13, "r²SCAN": 4.11, "PBEsol": 3.59, "LDA": 3.59, "HSE06": 5.26}, "lattice_constants_A": {"r²SCAN+rVV10": [5.25, 5.079, 5.172], "r²SCAN": [5.285, 5.102, 5.17], "PBEsol": [5.261, 5.086, 5.164], "LDA": [5.204, 5.037, 5.131], "HSE06": [5.292, 5.115, 5.162]}, "what_explains_them_in_r²SCAN+rVV10": {"angles_deg": [90.0, 90.0, 99.3], "volume_per_cation_site_A3": 34.03, "density_g_per_cm3": 9.871, "by_element": {"Sc": {"coordination": 6.5, "bond_A": 2.143, "bader_charge_e": 2.13, "mean_born_charge_e": 3.97, "shift_against_O_pm_per_MV_per_cm": 0.57}, "Hf": {"coordination": 6.7, "bond_A": 2.124, "bader_charge_e": 2.72, "mean_born_charge_e": 5.15, "shift_against_O_pm_per_MV_per_cm": 0.5}, "Ta": {"coordination": 6.6, "bond_A": 2.043, "bader_charge_e": 3.04, "mean_born_charge_e": 6.2, "shift_against_O_pm_per_MV_per_cm": 0.56}, "O": {"coordination": 3.4, "bond_A": 2.12, "bader_charge_e": -1.35, "mean_born_charge_e": -2.57}}, "largest_shear_stress_that_the_held_shape_leaves_GPa": 0.3, "effective_polar_frequency_per_cm": 346, "ions'_part_of_the_permittivity_33": {"linear": 13.9, "between fields of ±1 MV/cm": 13.9}}}}, "changes": {"from": "HfO2, stress-free", "the polar phase's mean static permittivity": {"r²SCAN+rVV10": 0.6, "r²SCAN": 0.6, "PBEsol": 0.6, "LDA": 0.5, "HSE06": 0.6, "methods_agree_on_the_sign": "yes"}, "the polar phase's e33, in C/m²": {"r²SCAN+rVV10": 0.02, "r²SCAN": 0.0, "PBEsol": 0.02, "LDA": 0.02, "HSE06": -0.01, "methods_agree_on_the_sign": "too close to tell"}, "the polar phase's d33 with its plane clamped, in pm/V": {"r²SCAN+rVV10": 0.0, "r²SCAN": -0.04, "PBEsol": -0.01, "LDA": 0.02, "HSE06": -0.07, "methods_agree_on_the_sign": "too close to tell"}, "the tetragonal phase's mean static permittivity": {"r²SCAN+rVV10": -5.0, "r²SCAN": -71.9, "PBEsol": -24.0, "LDA": 5.7, "HSE06": -35.3, "methods_agree_on_the_sign": "no"}, "the monoclinic phase's mean static permittivity": {"r²SCAN+rVV10": 0.5, "r²SCAN": 0.6, "PBEsol": 0.6, "LDA": 0.4, "HSE06": 0.5, "methods_agree_on_the_sign": "yes"}}, "r²SCAN+rVV10_structure_of_the_polar_phase": {"cell_A": [[10.445, 0.0, 0.0], [0.0, 10.011, 0.0], [0.0, 0.0, 10.07]], "fractional_positions": {"Sc": "0.9835 0.9915 0.9983; 0.4810 0.4958 0.4982", "Hf": "0.9826 0.9909 0.5008; 0.0165 0.7606 0.7513; 0.0150 0.7610 0.2495; 0.9849 0.4906 0.9997; 0.9853 0.4916 0.4999; 0.0169 0.2561 0.7484; 0.0181 0.2569 0.2480; 0.7673 0.9906 0.7527; 0.7677 0.9907 0.2486; 0.7364 0.7607 0.0028; 0.7318 0.7586 0.5014; 0.7669 0.4921 0.2495; 0.7331 0.2556 0.0025; 0.7343 0.2595 0.4998; 0.4843 0.9905 0.9987; 0.4846 0.9917 0.5019; 0.5148 0.7566 0.7466; 0.5159 0.7589 0.2503; 0.4833 0.4920 0.0009; 0.5152 0.2605 0.7492; 0.2656 0.9898 0.7510; 0.2636 0.9906 0.2470; 0.2324 0.7590 0.9993; 0.2334 0.7583 0.4990; 0.2675 0.4901 0.7486; 0.2674 0.4921 0.2511; 0.2315 0.2559 0.9997; 0.2359 0.2597 0.5005", "Ta": "0.7669 0.4898 0.7508; 0.5164 0.2617 0.2540", "O": "0.8669 0.8501 0.8736; 0.8812 0.8546 0.6252; 0.8670 0.8553 0.3761; 0.8785 0.8516 0.1270; 0.9311 0.5837 0.8125; 0.8130 0.5864 0.5761; 0.9331 0.5899 0.3200; 0.8149 0.5865 0.0672; 0.8603 0.3582 0.8715; 0.8830 0.3570 0.6265; 0.8661 0.3563 0.3751; 0.8836 0.3544 0.1233; 0.9317 0.0903 0.8152; 0.8142 0.0901 0.5688; 0.9315 0.0913 0.3211; 0.8137 0.0893 0.0704; 0.6179 0.8880 0.8744; 0.6320 0.8983 0.6250; 0.6172 0.8971 0.3747; 0.6317 0.8968 0.1243; 0.6879 0.6507 0.8136; 0.5658 0.6643 0.5678; 0.6842 0.6604 0.3194; 0.5676 0.6605 0.0682; 0.6204 0.3997 0.8738; 0.6419 0.3955 0.6303; 0.6129 0.3905 0.3732; 0.6307 0.3921 0.1281; 0.6798 0.1578 0.8250; 0.5655 0.1638 0.5678; 0.6798 0.1647 0.3137; 0.5614 0.1637 0.0766; 0.3675 0.8539 0.8746; 0.3827 0.8551 0.6249; 0.3671 0.8605 0.3742; 0.3841 0.8541 0.1238; 0.4347 0.5890 0.8201; 0.3136 0.5910 0.5707; 0.4318 0.5910 0.3150; 0.3152 0.5862 0.0672; 0.3686 0.3544 0.8773; 0.3818 0.3533 0.6256; 0.3710 0.3496 0.3711; 0.3876 0.3505 0.1288; 0.4350 0.0885 0.8171; 0.3159 0.0878 0.5661; 0.4382 0.0981 0.3140; 0.3156 0.0861 0.0651; 0.1192 0.8944 0.8745; 0.1318 0.8949 0.6251; 0.1158 0.8970 0.3750; 0.1348 0.8909 0.1271; 0.1811 0.6578 0.8192; 0.0632 0.6629 0.5669; 0.1833 0.6613 0.3183; 0.0635 0.6603 0.0672; 0.1149 0.3926 0.8745; 0.1326 0.3962 0.6242; 0.1187 0.3954 0.3749; 0.1346 0.3963 0.1243; 0.1852 0.1614 0.8166; 0.0662 0.1620 0.5674; 0.1857 0.1607 0.3179; 0.0671 0.1611 0.0703"}}, "notes_on_the_results": {"doubts": ["In r²SCAN, PBEsol and HSE06 the tetragonal cell has distorted with the cell's own period, and only 57 to 79% of the Hf and Zr that could have eight bonds keep them. That can halve its permittivity. The other methods are in a less distorted form.", "In r²SCAN+rVV10 the tetragonal cell would deform if it were wholly free, so its permittivity is only that of a held cell. The other methods weren't tested for that.", "The methods disagree widely on the tetragonal phase's mean static permittivity: from 46.0 to 74.6.", "The tetragonal phase's atoms moved further after its cell was relaxed, which leaves a stress of 0.7 GPa in PBEsol."]}, "run_times": ["one phase's search with PET-MAD, and its r²SCAN+rVV10 relaxations in our DFT code, 6 runs (96 atoms): 135 to 333 s each on 8 vCPUs (AMD EPYC).", "r²SCAN+rVV10 relaxations and responses to fields and strains, for 3 phases, in our DFT code (96 atoms): 4,156 s on 16 vCPUs (AMD EPYC).", "the phases relaxed again in r²SCAN, in our DFT code, with steps from PET-MAD (96 atoms): 285 s on 8 vCPUs (AMD EPYC).", "r²SCAN relaxations and responses to fields and strains, for 3 phases, in our DFT code (96 atoms): 1,970 s on 16 vCPUs (AMD EPYC).", "the phases relaxed again in PBEsol, in our DFT code, with steps from PET-MAD (96 atoms): 122 s on 8 vCPUs (AMD EPYC).", "PBEsol relaxations and responses to fields and strains, for 3 phases, in our DFT code (96 atoms): 1,227 s on 16 vCPUs (AMD EPYC).", "the phases relaxed again in LDA, in our DFT code, with steps from PET-MAD (96 atoms): 115 s on 8 vCPUs (AMD EPYC).", "LDA relaxations and responses to fields and strains, for 3 phases, in our DFT code (96 atoms): 1,374 s on 16 vCPUs (AMD EPYC).", "HSE06 relaxations and responses to fields and strains, for 3 phases, in our DFT code (96 atoms): 508 s on one H200."]}